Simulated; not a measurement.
{"material": "amorphous Ti₉₁Ge₉ oxide", "family": "optical oxide films and glasses", "design": {"base": "Ti", "second": "Ge", "second_percent": 9, "third": null, "third_percent": 0, "fourth": null, "fourth_percent": 0}, "nominal_atomic_percent": {"Ge": 3.0, "O": 66.67, "Ti": 30.33}, "method": "The learned potential PET-MAD-S 1.6 cooled 6 melts of about 99 atoms (starting temperature 2700 to 3200 K) at 60 to 71 K/ps, with its pressure corrected to DFT's, to 45% of their starting temperature, and then to 300 K in a few ps. r²SCAN+rVV10 then relaxed each glass's atoms and volume at 0 K. Springs kept the hot anions from pairing. So fast a quench leaves more disorder than a real glass has, and the composition may really crystallise or unmix. VASP then calculated the cells in r²SCAN+rVV10 at one k-point, without spin. A cell counts as relaxed if no force is over 0.15 eV/Å. A learned potential proposes how the ions follow a strain or a field, and directions in which it slides are pinned. That can leave one cell's modulus a fifth too high. The moduli are Voigt's averages, an upper bound. Neighbours are counted within 1.32 times the cation's usual distance to its three nearest anions, and their means are over the cations. The mean bond length averages each kind of bond's median. The formation energy is from the elements' crystals and molecules, whose runs had their own cutoff and k-meshes, with no correction. The electrons' responses are plain r²SCAN's. The spectrum is of independent electrons on a finer mesh, with the empty bands raised by HSE06's shift. Tauc's line is fitted where α is 30,000 to 200,000 per cm, and no gap is given where it ends well below the cells' lowest transitions. The index is at 633 nm, from ε∞ in a finite field, with that spectrum's dispersion.", "check_against_measurements": {"summary": "Against measurements on dense films and bulk glasses of oxides and oxynitrides, this method's mean error, and its root-mean-square error in a change, were: density 1% low and 5% (45 cases); Young's modulus 18% low and 21% (29 cases); index 1% high and 3% (34 cases); dielectric constant κ 3% low and 37% (76 cases); Tauc gap 13% low and 23% (31 cases, and 1 with no value). Over amorphous materials of all sorts, they were 1% high and 2% for 50 bond lengths, and 1% high and 13% for 53 coordination numbers. No formation energy or thermal conductivity was compared.", "properties": {"density": {"bar": "met", "least_change_taken_as_resolved": "12%"}, "Young's modulus": {"bar": "missed, with an error in a change of 21% (23% among films), against a bar of 11% and 64% for predicting no change", "least_change_taken_as_resolved": "26%"}, "refractive index": {"bar": "missed, with an error in a change of 4.1% among films, against a bar of 3.5% and 19% for predicting no change", "least_change_taken_as_resolved": "7%"}, "dielectric constant κ": {"bar": "missed, with an error in a change of 37% (45% among films), against a bar of 15% and 90% for predicting no change", "least_change_taken_as_resolved": "57%"}, "Tauc gap": {"bar": "missed, with an error in a change of 23%, against a bar of 9% and 39% for predicting no change", "least_change_taken_as_resolved": "26%"}, "mean bond length": {"bar": "missed, with an error in a change of 2.7% among films, against a bar of 2% and 22% for predicting no change", "least_change_taken_as_resolved": "4%"}, "mean coordination number": {"bar": "missed, with an error in a change of 13% (15% among films), against a bar of 10% and 69% for predicting no change", "least_change_taken_as_resolved": "17%"}}}, "density_g_per_cm3": {"mean": 3.973, "standard_error": 0.037, "cells": 6}, "youngs_modulus_gpa": {"mean": 119.069, "standard_error": 3.812, "cells": 6}, "refractive_index": {"mean": 2.381, "standard_error": 0.022, "cells": 4}, "static_dielectric_constant": {"mean": 27.923, "standard_error": 1.888, "cells": 4}, "tauc_gap_ev": {"mean": 4.012, "standard_error": 0.073, "cells": 4}, "mean_coordination": {"mean": 5.551, "standard_error": 0.052, "cells": 6}, "mean_bond_length_angstrom": {"mean": 1.926, "standard_error": 0.004, "cells": 6}, "formation_energy_ev_per_atom": {"mean": -3.141, "standard_error": 0.004, "cells": 6}, "reuss_lower_bound_on_youngs_modulus_gpa": 110.041, "neighbours": {"Ge": {"O": {"number": 4.667, "median_distance_angstrom": 1.786}}, "O": {"Ge": {"number": 0.212, "median_distance_angstrom": 1.786}, "Ti": {"number": 2.563, "median_distance_angstrom": 1.937}}, "Ti": {"O": {"number": 5.639, "median_distance_angstrom": 1.937}}}, "spectrum": {"note": "Near and below the gap it includes the defect states that so fast a quench leaves.", "photon_energy_ev": [3.0, 3.5, 4.0, 4.5, 5.0, 5.5, 6.0, 6.5, 7.0], "epsilon_2": [0.0, 0.0, 0.054, 1.205, 4.313, 6.829, 7.199, 6.659, 6.045]}, "notes_on_the_results": {"remarks": ["HSE06's highest filled and lowest empty levels at Γ, which may be a defect's, lie 3.90, 4.27, 4.09, 4.08 eV apart in the cells. It puts the six levels on each side of the gap 1.20 eV further apart, on average, than r²SCAN does.", "Tauc's line is fitted to the cells' mean r²SCAN spectrum of independent electrons, raised by that much, where α is 30,000 to 200,000 cm⁻¹. α first reaches 10,000 cm⁻¹ at 4.15 eV and 100,000 cm⁻¹ at 4.55 eV.", "The cells' own indices are 2.441, 2.369, 2.334, 2.378, and those cells' mean density is 4.004 g/cm³."]}, "run_times": ["melt and quench on the learned potential PET-MAD-S 1.6 (with VASP's single points, to correct its pressure), 6 runs (99 atoms): 4,262 to 7,811 s each on 4 vCPUs (AMD EPYC, Intel Xeon).", "r²SCAN+rVV10 relaxation in VASP, 6 runs (99 atoms): 812 to 11,226 s each on 16 vCPUs (AMD EPYC, Intel Xeon).", "r²SCAN response to a field in VASP, 4 runs (99 atoms): 1,105 to 2,639 s each on 16 vCPUs (AMD EPYC, Intel Xeon).", "r²SCAN+rVV10 force constants in VASP, 4 runs (99 atoms): 1,087 to 4,102 s each on 16 vCPUs (AMD EPYC, Intel Xeon).", "r²SCAN+rVV10 elastic constants in VASP, 6 runs (99 atoms): 2,260 to 7,213 s each on 16 vCPUs (AMD EPYC).", "HSE06 levels in VASP, 4 runs (99 atoms): 214 to 379 s each on 16 vCPUs (AMD EPYC).", "r²SCAN optical spectrum in VASP, 4 runs (99 atoms): 500 to 1,269 s each on 16 vCPUs (AMD EPYC)."]}